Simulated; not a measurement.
{"formula": "V2O3F3", "space_group": "P1", "property": "a calculation that gave no result", "of": {"calculation": "a slab", "settings": {"faces": 3, "most_electrons": 3000, "hybrid_electrons": 1650, "states": true, "thickness": 12, "hybrid": true}, "face": "(0 0 1)", "cut": "1 of 2"}, "method": {"name": "a slab, for the crystal as relaxed in r²SCAN+U (U = 1 eV on V)", "program": "dft"}, "notes": ["The remaining notes are on the crystal's structure and ground state.", "r²SCAN+U can choose the wrong magnetic order, or give one to a crystal that really has none.", "A U can give moments to a compound with one d electron that really has none, as it does the metal SrVO₃, and VO₂, whose ions really pair."], "caution": "Some of these results are doubtful; see the notes after them.", "structure": {"cell": {"a": 5.115, "b": 5.159, "c": 12.969, "alpha": 90.03, "beta": 90.36, "gamma": 119.58}, "sites": [["V", "1a", 0, 0, 0], ["V", "1a", 0.0187, 0.002, 0.4947], ["V", "1a", 0.3248, 0.6355, 0.8377], ["V", "1a", 0.3983, 0.6667, 0.3248], ["V", "1a", 0.7056, 0.3033, 0.655], ["V", "1a", 0.7373, 0.3437, 0.172], ["O", "1a", 0.0195, 0.4374, 0.2545], ["O", "1a", 0.0618, 0.5898, 0.7571], ["O", "1a", 0.1563, 0.3508, 0.9184], ["O", "1a", 0.3949, 0.1112, 0.5905], ["O", "1a", 0.5962, 0.5869, 0.246], ["O", "1a", 0.7295, 0.9159, 0.4186], ["O", "1a", 0.7409, 0.7885, 0.9186], ["O", "1a", 0.8172, 0.0989, 0.0829], ["O", "1a", 0.9518, 0.2473, 0.5897], ["F", "1a", 0.1527, 0.758, 0.4256], ["F", "1a", 0.3123, 0.9247, 0.9209], ["F", "1a", 0.311, 0.3419, 0.4198], ["F", "1a", 0.4012, 0.2574, 0.0816], ["F", "1a", 0.4422, 0.0114, 0.2521], ["F", "1a", 0.4932, 0.4619, 0.7548], ["F", "1a", 0.6331, 0.03, 0.7586], ["F", "1a", 0.8069, 0.6765, 0.5922], ["F", "1a", 0.985, 0.6836, 0.0815]], "relaxed_in": "r²SCAN+U (U = 1 eV on V)", "starting_structure": "a calculated one from the Materials Project"}, "ground_state": {"method": "r²SCAN+U", "program": "dft", "energy_above_hull_meV_per_atom": 11, "magnetic_order": "antiferromagnetic"}, "notes_on_the_results": {"notes": ["Those differ slightly, which adds to the error of any difference between the runs, and can by itself fail a check.", "The slab of (0 0 1) gave no values. A run needed more time or memory than it was given.", "The remaining notes are on the crystal's structure and ground state.", "Another structure of this formula, one built by analogy in space group P-1, is large and not calculated here, and lies about 6 meV per atom below the crystal by learned potentials' estimate. The estimate rests on a structure that a learned potential relaxed, and DFT didn't."]}, "run_times": {"this_calculation": ["The learned potential PET-OMat, first guess at the structure, which DFT may not use (48 atoms): 12 s on 4 vCPUs (Intel Xeon).", "The learned potential PET-OMat, screening and relaxations of candidate slabs, 8 runs: from 8 s (at most 96 atoms) to 27 min (at most 200 atoms, 13 faces) on 16 vCPUs (AMD EPYC), summing to 60 min.", "r²SCAN+U single point, 11 runs (spin-polarised): from 22 s (48 atoms, 24 k-points) to 11 min (48 atoms, 396 k-points) on 16 vCPUs, summing to 48 min.", "r²SCAN+U single point, 2 runs (spin-polarised, cell with vacuum): 18 min (96 atoms, 77 k-points) and 91 min (240 atoms, 22 k-points) on 32 vCPUs.", "r²SCAN+U single point, with its SCF unconverged, 4 runs (spin-polarised, cell with vacuum): from 70 min (240 atoms, 4 k-points) to 4.6 h (96 atoms, 77 k-points) on 32 vCPUs, summing to 10 h.", "r²SCAN+U single point, out of memory, 4 runs (spin-polarised, cell with vacuum): from 24 s (96 atoms, 77 k-points) to 50 s (240 atoms, 4 k-points) on 32 vCPUs (Intel Xeon), summing to 2.5 min.", "r²SCAN+U single point, 6 runs (spin-polarised, cell with vacuum): from 37 min (144 atoms, 8 k-points) to 3.6 h (144 atoms, 44 k-points) on 32 vCPUs, summing to 11 h.", "r²SCAN+U single point with band energies (48 atoms, 16 k-points, bands at 1 k-point, spin-polarised): 18 s on 16 vCPUs (AMD EPYC).", "HSE06 single point with band energies (48 atoms, 16 k-points, bands at 2 k-points, spin-polarised): 1.7 min on 32 vCPUs (AMD EPYC).", "Together these used 750 vCPU-hours."]}}